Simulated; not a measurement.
{"formula": "KIn3Cl4", "space_group": "P2/c", "property": "orbital make-up of the electronic states", "method": {"name": "r²SCAN+rVV10, with Löwdin's projections of the states", "program": "our DFT code", "known_error": "In our tests on 61 crystals, our DFT code and VASP agreed within 0.05 eV on a centre and 1 point on a share nine times in ten, but another choice of orbitals often changes a share by 10 to 60% of itself, and typically moves a centre by 0.1 eV, or by 0.3 for an early metal's d and 0.7 for a metal's p."}, "notes": ["Our DFT code projects the states on free atoms' orbitals, made orthogonal by Löwdin's method, and our own script averages over energy, so counts and shares are approximate.", "A shell's centre is the mean energy of the middle 80% of its filled states, over all its element's atoms, and its marks are the means around their 10% and 90% points. Its count includes its share of the bonds, so a formally empty shell has one too.", "Energies are from the valence-band top, and states are counted down to −17 eV. A shell may have gaps between its marks, so its centre is a mean and needn't be a level. Weight in a distant band can pull a mark far out, and the centre too.", "The shares of the highest filled and the lowest empty state are means over any states that are degenerate with them. Those within 0.3 eV can differ, since a flatter band nearby can outweigh that state.", "The rest of the states lies in shells that aren't named, such as most elements' outer s, or in no orbital, as between the atoms. Most metals' empty p shells aren't projected on, so their neighbours' counts and shares take in part of that weight.", "These states are calculated without spin–orbit coupling, which would split In 5p.", "The remaining notes are on the crystal's structure and ground state.", "The gap of a halide in r²SCAN+rVV10 is typically 25 to 35% too narrow, by our tests."], "structure": {"cell": {"a": 7.966, "b": 8.074, "c": 7.465, "beta": 102.15}, "sites": [["K", "2e", 0, 0.1257, 0.25], ["In", "2e", 0, 0.6707, 0.25], ["In", "2f", 0.5, 0.384, 0.25], ["In", "2f", 0.5, 0.8266, 0.25], ["Cl", "4g", 0.1978, 0.4274, 0.4471], ["Cl", "4g", 0.2939, 0.0645, 0.0479]], "relaxed_in": "r²SCAN+rVV10", "starting_structure": "a calculated one from the Alexandria database"}, "values": {"filled_shells": {"K 3p": {"electrons_per_atom": 6.0, "centre_eV": -13.25, "lower_mark_eV": -13.3, "upper_mark_eV": -13.2}, "In 5s": {"electrons_per_atom": 1.8, "centre_eV": -2.69, "lower_mark_eV": -5.4, "upper_mark_eV": -0.4}, "In 5p": {"electrons_per_atom": 0.9, "centre_eV": null, "lower_mark_eV": null, "upper_mark_eV": -0.9}, "Cl 3p": {"electrons_per_atom": 5.5, "centre_eV": -3.2, "lower_mark_eV": -4.7, "upper_mark_eV": -1.8}}, "shares_within_0.3_eV_of_the_valence_band_top_percent": {"In 5s": 50, "Cl 3p": 36, "In 5p": 12, "the rest": 2}, "shares_within_0.3_eV_of_the_conduction_band_bottom_percent": {"In 5p": 80, "Cl 3p": 8, "In 5s": 1, "the rest": 11}, "shares_of_the_highest_filled_state_percent": {"Cl 3p": 43, "In 5s": 40, "In 5p": 16, "the rest": 1}, "shares_of_the_lowest_empty_state_percent": {"In 5p": 82, "Cl 3p": 6, "the rest": 12}}, "ground_state": {"method": "r²SCAN+rVV10", "program": "our DFT code", "energy_above_hull_meV_per_atom": 57, "magnetic_order": "none"}, "notes_on_the_results": {"notes": ["Part of In 5p lies far down, among the s bands, which pull its lower mark down to −15.5 eV, and can pull its centre too, which comes out at −4.90 eV, so neither is given as a value.", "The highest energy at which K 3p holds most of the states is −13.12 eV, and the next band begins 7.30 eV above that."]}, "run_times": {"this_property": ["Our DFT code, r²SCAN+rVV10 single point with density of states (16 atoms, 48 k-points, 392-point k-mesh for the density of states): 63 s on 16 vCPUs (Intel Xeon)."]}}